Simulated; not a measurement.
{"formula": "CsCd2MnBr8", "space_group": "P-1", "property": "relaxed structure and formation energy", "method": {"name": "r²SCAN+U+rVV10 (U = 1.7 eV on Mn)", "program": "dft", "known_error": "On oxides and halides with a U in our tests, it missed measured formation enthalpies by 0.03 eV per atom and volumes by 2% on average. Its competing phases and elements may have used any of our builds. Put on one zero, their energies agreed within 0.13 meV per atom in nine of ten, but about one magnetic run in fifty ended in another state."}, "notes": ["A learned potential took the relaxation's first steps, and DFT finished it. No distortion of lower symmetry was looked for, except any that an order of spins or orbitals brings, so the crystal may be unstable against one.", "The hull is built from a list of measured and predicted phases of these elements, in the same method. Most of those were relaxed by a learned potential and then loosely by DFT, which in a few left the potential's cell as it was.", "The energies of the metals with a U, and of O₂, F₂ and Cl₂, each have a shift that is fitted to measured formation enthalpies.", "A label such as Br1 counts that element's sites, in the structure's order.", "The formation energy is relative to bcc Cs, hcp Cd, Mn's fitted energy and solid Br₂.", "Our list of phases has no other structure of this formula, so none was compared.", "Its gap is called direct or indirect in the zone of the magnetic cell, which is twice as large as the crystal's primitive cell and folds its bands.", "In our tests on five chlorides and bromides, the gap in r²SCAN with a U was up to 1.5 eV too narrow.", "r²SCAN+U+rVV10 can choose the wrong magnetic order, or give one to a crystal that really has none."], "caution": "Some of these results are doubtful; see the notes after them.", "structure": {"cell": {"a": 7.258, "b": 6.646, "c": 9.478, "alpha": 74.44, "beta": 82.74, "gamma": 60}, "sites": [["Cs", "1a", 0, 0, 0], ["Cd", "2i", 0.4571, 0.2903, 0.3368], ["Mn", "1b", 0, 0, 0.5], ["Br", "2i", 0.1707, 0.6731, 0.72], ["Br", "2i", 0.2285, 0.1937, 0.5651], ["Br", "2i", 0.2998, 0.7684, 0.344], ["Br", "2i", 0.344, 0.3163, 0.0855]], "relaxed_in": "r²SCAN+U+rVV10 (U = 1.7 eV on Mn)", "before_relaxation": {"source": "a calculated one from the Alexandria database", "space_group": "P-1", "cell": {"a": 6.729, "b": 6.844, "c": 10.421, "alpha": 82.1, "beta": 85.99, "gamma": 68.65}, "sites": [["Cs", "1a", 0, 0, 0], ["Cd", "2i", 0.3646, 0.3751, 0.3042], ["Mn", "1b", 0, 0, 0.5], ["Br", "2i", 0.1904, 0.738, 0.6792], ["Br", "2i", 0.2263, 0.2107, 0.5244], ["Br", "2i", 0.2852, 0.7799, 0.3165], ["Br", "2i", 0.3325, 0.3018, 0.0752]]}}, "values": {"formation_energy_eV_per_atom": -1.117, "energy_above_hull_meV_per_atom": 93, "band_gap_eV": 0.31, "gap_is_direct": false, "least_direct_gap_eV": 0.36, "density_g_per_cm3": 4.58, "volume_Å3_per_atom": 31.78, "magnetic_order": "antiferromagnetic", "kind_of_order_is_decided_in_this_method": false, "net_moment_μB_per_formula_unit": 0.0, "dimensions_of_bonding": 3, "is_polar": false, "nearest_neighbours_Å": {"Mn–Br": 2.48, "Cd–Br": 2.55, "Cs–Br": 3.59}, "neighbours": {"Cs": "12 Br at 3.59 to 4.35 Å [distorted CsBr₁₂ icosahedron; 2 more Br at 5.19 Å]", "Cd": "6 Br (5 at 2.55 to 2.83 and 1 at 3.53 Å) [CdBr₆ octahedron, uneven bonds, angles 67 to 116°; 1 more Br at 4.14 Å]", "Mn": "6 Br (2 at 2.48, 2 at 2.52 and 2 at 2.76 Å) [MnBr₆ octahedron, uneven bonds, angles 86 to 94°]", "Br1": "1 Mn at 2.48 Å, 1 Cd at 2.80 Å (Mn–Br–Cd 90°) and 1 Cs at 3.59 Å", "Br2": "2 Cd at 2.69 and 2.83 Å, 1 Mn at 2.76 Å and 1 Cs at 4.35 Å", "Br3": "1 Mn at 2.52 Å, 2 Cd at 2.81 and 3.53 Å and 1 Cs at 3.67 Å", "Br4": "1 Cd at 2.55 Å and 3 Cs (1 at 3.84, 1 at 4.20 and 1 at 4.24 Å)"}, "shortest_distances_of_other_pairs_Å": {"Cd–Mn": 3.74}, "lowest_mixture_of_other_formulas": [{"formula": "CdBr2", "space_group": "P6_3mc", "share_of_atoms": 0.5, "formation_energy_eV_per_atom": -1.048, "structure_is_from": "the Materials Project"}, {"formula": "CsMnBr3", "space_group": "P6_3/mmc", "share_of_atoms": 0.278, "formation_energy_eV_per_atom": -1.643, "structure_is_from": "the Materials Project"}, {"formula": "CsBr4", "space_group": "P2_1/c", "share_of_atoms": 0.139, "formation_energy_eV_per_atom": -0.894, "structure_is_by_analogy": true}, {"formula": "MnBr2", "space_group": "P-3m1", "share_of_atoms": 0.083, "formation_energy_eV_per_atom": -1.259, "structure_is_from": "the Materials Project"}], "energy_above_that_mixture_meV_per_atom": 93}, "notes_on_the_results": {"notes": ["The crystal's relaxation moved far from the starting structure.", "Through its 6 Br, Cd shares a face with 1 Mn, edges with 2 Cd, and corners with 2 Mn. Through its 6 Br, Mn shares faces with 2 Cd, and corners with 4 Cd. That count leaves out Cs.", "The magnetic order is undecided, since the lowest states are too close to rank with confidence.", "Occupations of the d shells' natural orbitals, out of 1 for each spin, with U = 1.7 eV on Mn: Mn, majority 1.00 × 3, 0.99, 0.75 and minority 0.22, 0.13, 0.06, 0.04 × 2.", "The electrons with a U may settle in several states, and this is the lowest that a search found in this cell."]}, "run_times": {"relaxation_and_ground_state": ["The learned potential PET-OMat, first guess at the structure, which DFT may not use (12 atoms): 11 s on 4 vCPUs (AMD EPYC).", "r²SCAN+U+rVV10 single point, 27 runs (spin-polarised): from 4 s (12 atoms, 24 k-points) to 56 s (24 atoms, 32 k-points, light settings) on 16 vCPUs, summing to 11 min.", "r²SCAN+U+rVV10 search for the lowest filling of the orbitals, 2 runs (spin-polarised, light settings): 51 s (12 atoms, 8 k-points) and 56 s (24 atoms, 4 k-points) on 4 vCPUs (Intel Xeon).", "r²SCAN+U+rVV10 relaxation, 2 runs (12 atoms, spin-polarised): 15 s (60 k-points, 2 steps) and 1.9 min (48 k-points, 18 steps) on 16 vCPUs (Intel Xeon).", "r²SCAN+U+rVV10 single point with band energies, 2 runs (24 atoms, 60 k-points, spin-polarised): 18 s (bands at 14 k-points) and 1.7 min (bands at 113 k-points) on 16 vCPUs.", "Together these used 4.0 vCPU-hours."]}}